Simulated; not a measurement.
{"formula": "CsCu3Zn2V2O10Cl", "space_group": "C2", "property": "relaxed structure and formation energy", "method": {"name": "r²SCAN+U (U = 3 eV on Cu and 1 eV on V)", "program": "dft", "known_error": "On oxides, oxysalts and halides of mono- and divalent Cu in our tests, each left out of the fit of its elements' energies, it missed measured formation enthalpies by 0.02 eV per atom on average. Its competing phases and elements may have used any of our builds. Put on one zero, their energies agreed within 0.13 meV per atom in nine of ten, but about one magnetic run in fifty ended in another state."}, "notes": ["A learned potential took the relaxation's first steps, and DFT finished it. No distortion of lower symmetry was looked for, except any that an order of spins or orbitals brings, so the crystal may be unstable against one.", "The hull is built from a list of measured and predicted phases of these elements, in the same method. Most of those were relaxed by a learned potential and then loosely by DFT, which in a few left the potential's cell as it was.", "The energies of the metals with a U, and of O₂, F₂ and Cl₂, each have a shift that is fitted to measured formation enthalpies.", "A label such as Cu1 counts that element's sites, in the structure's order.", "Our list of phases has no other structure of this formula, so none was compared.", "Its gap is called direct or indirect in the zone of the magnetic cell, which is twice as large as the crystal's primitive cell and folds its bands.", "In our tests on ten oxides and oxychlorides of divalent Cu, the gap in r²SCAN with a U missed measured ones by 0.4 eV on average, and was from 1.0 too narrow to 0.4 too wide.", "r²SCAN+U can choose the wrong magnetic order, or give one to a crystal that really has none."], "caution": "Some of these results are doubtful; see the notes after them.", "structure": {"cell": {"a": 10.939, "b": 6.402, "c": 8.48, "beta": 90.09}, "sites": [["Cs", "2a", 0, 0, 0], ["Cu", "2b", 0, 0.5259, 0.5], ["Cu", "4c", 0.2429, 0.7657, 0.4997], ["Zn", "4c", 0.1671, 0.5073, 0.2258], ["V", "4c", 0.1683, 0.5078, 0.8017], ["O", "4c", 0.0176, 0.5047, 0.7395], ["O", "4c", 0.1678, 0.5086, 0.4632], ["O", "4c", 0.1706, 0.5082, 0.9985], ["O", "4c", 0.2408, 0.7329, 0.7369], ["O", "4c", 0.2449, 0.2867, 0.7374], ["Cl", "2b", 0, 0.9528, 0.5]], "relaxed_in": "r²SCAN+U (U = 3 eV on Cu and 1 eV on V)", "before_relaxation": {"source": "a calculated one from the Open Quantum Materials Database", "space_group": "P-3m1", "cell": {"a": 6.38, "c": 8.498}, "sites": [["Cs", "1a", 0, 0, 0], ["Cu", "3f", 0.5, 0, 0.5], ["Zn", "2d", "1/3", "2/3", 0.2245], ["V", "2d", "1/3", "2/3", 0.798], ["O", "2d", "1/3", "2/3", 0.4653], ["O", "2d", "1/3", "2/3", 0.9967], ["O", "6i", 0.4849, 0.5151, 0.7359], ["Cl", "1b", 0, 0, 0.5]]}}, "values": {"formation_energy_eV_per_atom": -1.732, "energy_above_hull_meV_per_atom": 11, "band_gap_eV": 1.86, "gap_is_direct": false, "least_direct_gap_eV": 2.06, "density_g_per_cm3": 4.2, "volume_Å3_per_atom": 15.63, "magnetic_order": "antiferromagnetic", "kind_of_order_is_decided_in_this_method": true, "net_moment_μB_per_formula_unit": 0.0, "dimensions_of_bonding": 3, "is_polar": true, "nearest_neighbours_Å": {"V–O": 1.67, "Cu–O": 1.86, "Zn–O": 1.93, "Cu–Cl": 2.73, "Cs–O": 3.6}, "neighbours": {"Cs": "18 O at 3.60 to 3.94 Å, 6 V (2 at 4.00, 2 at 4.02 and 2 at 4.10 Å), 6 Zn (4 at 4.12 and 2 at 4.19 Å) and 2 Cl at 4.25 Å", "Cu1 and Cu2": "4 O at 1.86 to 2.04 Å and 1 Cl at 2.73 to 2.92 Å [CuO₄Cl square pyramid; more Cl from 3.45 Å]", "Zn": "5 O at 1.93 to 2.06 Å [ZnO₅ trigonal bipyramid]", "V": "4 O (1 at 1.67 and 3 at 1.73 Å) [VO₄ tetrahedron]", "O1, O4 and O5": "1 V at 1.73 Å, 1 Zn at 2.04 to 2.06 Å, 1 Cu at 2.02 to 2.04 Å and 2 Cs at 3.82 to 3.94 Å", "O2": "3 Cu (1 at 1.86 and 2 at 1.87 Å) and 1 Zn at 2.01 Å", "O3": "1 V at 1.67 Å, 1 Zn at 1.93 Å (V–O–Zn 178°) and 3 Cs (1 at 3.60, 1 at 3.66 and 1 at 3.75 Å)", "Cl": "3 Cu (1 at 2.73 and 2 at 2.92 Å) and 2 Cs at 4.25 Å"}, "shortest_distances_of_other_pairs_Å": {"Cu–Zn": 2.96, "Cu–Cu": 3.07, "Cu–V": 3.14, "Zn–V": 3.6}, "lowest_mixture_of_other_formulas": [{"formula": "Zn2V2O7", "space_group": "C2/c", "share_of_atoms": 0.405, "formation_energy_eV_per_atom": -2.153, "structure_is_from": "the Materials Project"}, {"formula": "CuO", "space_group": "C2/c", "share_of_atoms": 0.316, "formation_energy_eV_per_atom": -0.813, "structure_is_from": "the Materials Project"}, {"formula": "CsZnVO4", "space_group": "Pna2_1", "share_of_atoms": 0.129, "formation_energy_eV_per_atom": -2.261, "structure_is_by_analogy": true}, {"formula": "Cs2ZnCl4", "space_group": "Pnma", "share_of_atoms": 0.092, "formation_energy_eV_per_atom": -1.971, "structure_is_from": "the Materials Project"}, {"formula": "Cs3V5O14", "space_group": "P31m", "share_of_atoms": 0.058, "formation_energy_eV_per_atom": -2.42, "structure_is_by_analogy": true}], "energy_above_that_mixture_meV_per_atom": 11}, "notes_on_the_results": {"notes": ["The crystal's relaxation began in space group P-3m1 with 19 atoms in the primitive cell, and didn't keep that symmetry.", "Through its 4 O and 1 Cl, Cu1 shares edges with 2 Cu and 2 Zn, and corners with 2 Cu (Cu–O–Cu 122°) and 2 V. Through its 4 O and 1 Cl, Cu2 shares edges with 1 Cu and 2 Zn, and corners with 4 Cu (Cu–O/Cl–Cu 119 to 131°) and 2 V. Through its 5 O, Zn shares edges with 3 Cu, and corners with 4 V. Through its 4 O, V shares corners with 3 Cu and 4 Zn. That count leaves out Cs.", "The formation energy is relative to bcc Cs, Cu's fitted energy, hcp Zn, V's fitted energy, O₂'s fitted energy and Cl₂'s fitted energy.", "Occupations of the d shells' natural orbitals, out of 1 for each spin, with U = 3 eV on Cu and 1 eV on V: Cu1, majority 1.00 × 2, 0.99 × 2, 0.98 and minority 1.00 × 2, 0.99, 0.98, 0.35; Cu2, majority 1.00 × 2, 0.99 × 2, 0.98 and minority 1.00 × 3, 0.98, 0.35; V, 0.35 × 2, 0.34, 0.30, 0.29 in both spins.", "The electrons with a U may settle in several states, and this is the lowest that a search found in this cell."]}, "run_times": {"relaxation_and_ground_state": ["The learned potential PET-OMat, first guess at the structure, which DFT may not use (19 atoms): 9 s on 4 vCPUs (AMD EPYC).", "r²SCAN+U single point, 8 runs (19 atoms): from 8 s (36 k-points, light settings) to 40 s (36 k-points, spin-polarised) on 4 vCPUs (Intel Xeon), summing to 3.4 min.", "r²SCAN+U single point, 7 runs (38 atoms, spin-polarised): from 12 s (12 k-points, light settings) to 49 s (72 k-points) on 16 vCPUs, summing to 3.1 min.", "r²SCAN+U search for the lowest filling of the orbitals, 3 runs (spin-polarised, light settings): from 65 s (19 atoms, 16 k-points) to 87 s (38 atoms, 8 k-points) on 4 vCPUs (Intel Xeon), summing to 3.9 min.", "r²SCAN+U relaxation, 7 runs (spin-polarised): from 11 s (19 atoms, 36 k-points, 2 steps) to 53 s (19 atoms, 36 k-points, 12 steps) on 16 vCPUs (AMD EPYC), summing to 3.2 min.", "r²SCAN+U single point with band energies, 3 runs (38 atoms, 72 k-points, spin-polarised): from 75 s (bands at 10 k-points) to 3.2 min (bands at 68 k-points) on 16 vCPUs (Intel Xeon), summing to 7.2 min.", "Together these used 4.1 vCPU-hours."]}}